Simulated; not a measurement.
{"formula": "Sc2Se", "space_group": "P-3m1", "property": "magnetic ground state among collinear orders", "method": {"name": "r²SCAN", "program": "dft", "known_error": "On metals with no moment on V to Ni or in an f shell in our tests, it told rightly whether a magnet has a net moment or is an antiferromagnet in 4 of 7, gave moments to 7 of 18 that have no magnetic order, and made weak magnets' moments several times too large. Its competing phases and elements may have used any of our builds. Put on one zero, their energies agreed within 0.13 meV per atom in nine of ten, but about one magnetic run in fifty ended in another state."}, "notes": ["The moments are spins alone, and a site's is that within a sphere whose radius is about 0.4 of its atom's shortest bond.", "r²SCAN can give a metal moments that are too large, or that the real one lacks, and can choose the wrong order."], "caution": "Some of these results are doubtful; see the notes after them.", "values": {"magnetic_order": "antiferromagnetic", "kind_of_order_is_decided_in_this_method": true, "net_moment_μB_per_formula_unit": 0.0, "site_moments_μB": {"Sc": [0.33, -0.33]}, "list_of_orders": [{"order": "the ground state's order (spins opposed in none of the Sc–Sc pairs at 3.29 Å, all at 4.04 Å and all at 5.43 Å)", "energy_meV_per_magnetic_atom": -11.0}, {"order": "parallel spins", "energy_meV_per_magnetic_atom": 0}, {"order": "parallel spins on Sc with the smaller Sc opposed (0.2 μB on only half of the Sc)", "energy_meV_per_magnetic_atom": 8.1}, {"order": "no moments", "energy_meV_per_magnetic_atom": 24}]}, "structure": {"cell": {"a": 3.615, "c": 6.012}, "sites": [["Sc", "2d", "1/3", "2/3", 0.2882], ["Se", "1a", 0, 0, 0]], "relaxed_in": "r²SCAN", "starting_structure": "a calculated one from the Alexandria database"}, "ground_state": {"method": "r²SCAN", "program": "dft", "energy_above_hull_meV_per_atom": 60}, "notes_on_the_results": {"notes": ["By their coarse meshes of k-points, the list's energies can be several meV off.", "Another structure of this formula, one built by analogy with a form of Sc₂Te, in space group Pnma, lies 34 meV per atom below the crystal.", "Spins are parallel out to 3.62 Å, and opposed in all of the Sc–Sc pairs at 4.04 Å and in none at 4.89 Å. The spins form (001) layers 2.5 to 3.5 Å apart, two up and two down. The pairs that Se bridges at over 140° are Sc–Se–Sc at 5.43 Å (180°), all opposed.", "This is the lowest state found from nine collinear starts. The list's distances and energies, per Sc, are from rougher runs with fewer k-points, on the structure relaxed from parallel spins. With the full k-points, and relaxed only where that promised a gain, this state lies 9.8 meV per Sc below parallel spins. Relaxing this order promised next to no gain, so its structure is the one to which the parallel start relaxed."]}}